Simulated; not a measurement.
{"formula": "Sr6Rh2Ag", "space_group": "P-31m", "property": "Bader charges", "method": {"name": "r²SCAN, with Bader's analysis of the density", "program": "our DFT code", "known_error": "In our tests on over 100 crystals, our DFT code's and VASP's mean charges of an element differed by 0.01 e in the median, and by about 0.3 e at most, in perchlorates, where our DFT code's match a calculation with all the electrons."}, "notes": ["A Bader charge is not an oxidation state: in a salt it's usually smaller, and in an alloy it also counts how the atoms share the space.", "Our own script averages the atoms' charges, and gives any maximum of the density on a bond between two like atoms of a non-metal or metalloid to those atoms.", "Electrons between the atoms, as in an electride, count as an atom's unless the density has a maximum there."], "values": {"mean_charges_e": {"Sr": 1.12, "Rh": -2.35, "Ag": -2.0}, "mean_basin_volumes_Å3": {"Sr": 29.3, "Rh": 53.4, "Ag": 67.8}}, "structure": {"cell": {"a": 7.466, "c": 7.255}, "sites": [["Sr", "6k", 0.3493, 0, 0.2283], ["Rh", "2c", "1/3", "2/3", 0], ["Ag", "1b", 0, 0, 0.5]], "relaxed_in": "r²SCAN", "starting_structure": "a calculated one from the Alexandria database"}, "ground_state": {"method": "r²SCAN", "program": "our DFT code", "energy_above_hull_meV_per_atom": 54, "magnetic_order": "none"}, "run_times": {"this_property": ["Our DFT code, r²SCAN single point with Bader charges (9 atoms, 7×7×7 k-mesh): 26 s on 4 vCPUs (AMD EPYC)."]}}